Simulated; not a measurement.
{"formula": "Ag2NiSnF8", "space_group": "P2/m", "property": "phonon spectrum", "method": {"name": "harmonic phonons by finite displacements in r²SCAN+U", "program": "Our DFT code for the forces and phonopy 4.13 for the interpolation, with our own scripts for the force constants and sums", "known_error": "In our tests of r²SCAN, 11 of 136 crystals with a measured structure had an imaginary mode, and in 7 crystals whose lowest mode was at 20i to 73i cm⁻¹, VASP's lay within 9 cm⁻¹ of it."}, "notes": ["The LO–TO splitting is from Born charges and ε∞ found by perturbation theory in our DFT code with PBEsol+U, on the crystal as relaxed in PBEsol+U, with a U of 6.2 eV on Ni, so the longitudinal modes and the highest frequency are less sure than the rest.", "The optical frequencies at Γ are without the shift of the longitudinal modes.", "The zone's boundary is listed only where a wave doubles the cell.", "A negative frequency is an imaginary one.", "Wavevectors q are in the reciprocal axes of the conventional cell.", "The values leave out spin–orbit coupling.", "The remaining notes are on the crystal's structure and ground state.", "In our tests on five chlorides and bromides, the gap in r²SCAN with a U was up to 1.5 eV too narrow. We have tested no fluoride, whose gap may be several eV too narrow.", "r²SCAN+U can choose the wrong magnetic order, or give one to a crystal that really has none."], "caution": "Some of these results are doubtful; see the notes after them.", "structure": {"cell": {"a": 5.054, "b": 6.361, "c": 5.578, "beta": 91.76}, "sites": [["Ag", "2i", 0, 0.23, 0], ["Ni", "1g", 0.5, 0, 0.5], ["Sn", "1h", 0.5, 0.5, 0.5], ["F", "2m", 0.2725, 0, 0.223], ["F", "2n", 0.264, 0.5, 0.2143], ["F", "4o", 0.2947, 0.263, 0.6372]], "relaxed_in": "r²SCAN+U (U = 2.4 eV on Ni)", "starting_structure": "a calculated one from the Alexandria database"}, "values": {"has_imaginary_modes": null, "highest_frequency_cm-1": 606, "optical_frequencies_at_gamma_cm-1": [44, 55, 67, 70, 75, 82, 101, 117, 141, 147, 152, 160, 172, 181, 185, 202, 202, 215, 233, 261, 274, 275, 280, 300, 306, 434, 455, 492, 501, 503, 532, 548, 549], "highest_longitudinal_frequency_at_gamma_cm-1": 606, "frequencies_at_zone_boundary_cm-1": {"q = (1/2, 0, 1/2)": [-6, 14, 25, 28, 53, 63, 66, 76, 93, 96, 121, 124, 149, 165, 171, 172, 179, 194, 203, 203, 204, 217, 260, 280, 281, 295, 304, 310, 437, 464, 504, 508, 519, 527, 547, 551], "q = (0, 1/2, 1/2)": [18, 48, 56, 59, 60, 61, 74, 75, 93, 98, 111, 140, 141, 162, 168, 180, 185, 194, 206, 223, 226, 236, 247, 257, 279, 286, 297, 314, 449, 454, 470, 493, 541, 547, 548, 570], "q = (1/2, 1/2, 0)": [21, 48, 49, 56, 58, 59, 78, 81, 99, 110, 114, 137, 146, 152, 172, 178, 190, 193, 206, 222, 222, 236, 253, 253, 275, 285, 298, 310, 454, 454, 468, 497, 539, 542, 545, 567], "q = (0, 1/2, 0)": [24, 31, 54, 58, 66, 71, 76, 78, 87, 95, 107, 112, 134, 157, 163, 181, 195, 199, 216, 230, 235, 247, 248, 258, 262, 277, 314, 342, 447, 457, 487, 492, 505, 546, 549, 564], "q = (1/2, 1/2, 1/2)": [26, 41, 53, 53, 62, 66, 82, 84, 84, 86, 102, 109, 132, 165, 179, 180, 186, 198, 215, 220, 227, 235, 248, 265, 271, 275, 309, 310, 453, 480, 481, 496, 507, 547, 548, 548], "q = (0, 0, 1/2)": [26, 37, 51, 56, 58, 65, 71, 73, 78, 99, 112, 125, 131, 158, 177, 180, 187, 195, 200, 201, 217, 230, 262, 267, 281, 293, 299, 302, 437, 443, 492, 498, 530, 535, 547, 595], "q = (1/2, 0, 0)": [36, 37, 50, 50, 56, 59, 74, 75, 79, 97, 117, 137, 147, 162, 168, 179, 180, 194, 196, 205, 215, 228, 263, 264, 274, 298, 300, 303, 439, 444, 487, 502, 527, 535, 545, 587]}, "dispersion_cm-1": {"(ζ, 0, 0)": {"ζ = 0": [0, 0, 0, 44, 55, 67, 72, 75, 93, 101, 119, 141, 147, 153, 160, 172, 185, 195, 202, 202, 215, 233, 262, 274, 275, 294, 301, 306, 434, 455, 492, 502, 519, 532, 549, 583], "ζ = 1/4*": [21, 26, 40, 53, 62, 65, 70, 72, 84, 89, 121, 140, 149, 159, 166, 173, 182, 193, 200, 202, 217, 230, 264, 267, 277, 296, 302, 303, 437, 449, 488, 504, 527, 530, 547, 585], "ζ = 1/2": [36, 37, 50, 50, 56, 59, 74, 75, 79, 97, 117, 137, 147, 162, 168, 179, 180, 194, 196, 205, 215, 228, 263, 264, 274, 298, 300, 303, 439, 444, 487, 502, 527, 535, 545, 587]}, "(0, ζ, 0)": {"ζ = 0": [0, 0, 0, 44, 55, 67, 70, 76, 82, 101, 117, 141, 147, 152, 160, 172, 181, 185, 202, 215, 233, 241, 261, 275, 280, 298, 306, 333, 434, 455, 492, 501, 503, 548, 549, 557], "ζ = 1/4*": [8, 26, 45, 45, 62, 72, 72, 81, 92, 101, 101, 122, 130, 155, 165, 185, 190, 197, 205, 216, 232, 244, 256, 269, 272, 285, 313, 338, 440, 456, 490, 497, 504, 547, 549, 561], "ζ = 1/2": [24, 31, 54, 58, 66, 71, 76, 78, 87, 95, 107, 112, 134, 157, 163, 181, 195, 199, 216, 230, 235, 247, 248, 258, 262, 277, 314, 342, 447, 457, 487, 492, 505, 546, 549, 564]}, "(0, 0, ζ)": {"ζ = 0": [0, 0, 0, 44, 55, 67, 72, 75, 87, 101, 122, 141, 147, 155, 163, 172, 185, 187, 202, 202, 215, 233, 263, 274, 275, 292, 301, 306, 434, 455, 492, 501, 516, 532, 549, 588], "ζ = 1/4*": [21, 28, 36, 52, 65, 68, 68, 75, 82, 84, 119, 135, 142, 157, 172, 173, 186, 193, 200, 200, 217, 232, 262, 269, 279, 292, 301, 303, 436, 449, 490, 501, 527, 531, 548, 592], "ζ = 1/2": [26, 37, 51, 56, 58, 65, 71, 73, 78, 99, 112, 125, 131, 158, 177, 180, 187, 195, 200, 201, 217, 230, 262, 267, 281, 293, 299, 302, 437, 443, 492, 498, 530, 535, 547, 595]}}, "density_of_states": {"bin_width_cm-1": 40, "percent_of_modes": [5, 16, 9, 6, 13, 11, 9, 8, 0, 0, 1, 6, 6, 8, 2, 0], "percent_imaginary": 0.2}, "mean_frequency_cm-1": null, "zero_point_energy_meV_per_atom": null, "vibrational_entropy_J_per_K_mol_atoms": null, "isochoric_heat_capacity_J_per_K_mol_atoms": null}, "ground_state": {"method": "r²SCAN+U", "program": "our DFT code", "energy_above_hull_meV_per_atom": 80, "magnetic_order": "antiferromagnetic"}, "notes_on_the_results": {"notes": ["The force constants are from frozen waves at 8 distinct wavevectors, on a superlattice that is at least 10 Å across. One more wave was calculated, where the interpolation was imaginary.", "It isn't settled whether any mode is imaginary. The lowest calculated mode is 6i cm⁻¹ at q = (1/2, 0, 1/2). That mode's stiffness is within the calculation's noise of zero. It has 47% of its kinetic energy on Ag, 22% on F and 21% on Sn. Ag moves furthest.", "The sums over the modes don't count as values, since they need every mode to be real, which is in doubt. With every imaginary mode, which is 0.2% of all, taken as a real one of the same size, the sums over the zone give a mean frequency of 237 cm⁻¹, a zero-point energy of 44.0 meV per atom, and at 298 K an entropy of 31.0 and a heat capacity of 21.7 J/(K·mol of atoms). The lowest gap in the spectrum runs from 342 to 434 cm⁻¹.", "The forces are those of its calculated antiferromagnetic order at 0 K.", "The dispersion's lines are in the reciprocal axes of the conventional cell, and run from Γ up to the wave that doubles the primitive cell. A point with * is interpolated, which is least sure for the lowest branches, and can make a real mode imaginary. At ζ = 0 the longitudinal modes have their shift for that direction. Here the interpolation may well make the lowest modes too soft."]}, "run_times": {"this_property": ["Our DFT code, r²SCAN+U single point, 127 runs (spin-polarised): from 30 s (24 atoms, 96 k-points) to 4.2 min (72 atoms, 30 k-points) on 16 vCPUs (AMD EPYC), summing to 4.4 h.", "Our DFT code, PBEsol+U single point (24 atoms, 24 k-points, spin-polarised): 28 s on 4 vCPUs (AMD EPYC).", "Our DFT code, PBEsol+U relaxation, 3 runs (24 atoms, spin-polarised): from 15 s (30 k-points, 2 steps) to 32 s (120 k-points, 2 steps) on 16 vCPUs (AMD EPYC), summing to 78 s.", "Our DFT code, PBEsol+U single point with band energies, 2 runs (24 atoms, 120 k-points, spin-polarised): 26 s (bands at 37 k-points) and 34 s (bands at 65 k-points) on 16 vCPUs (AMD EPYC).", "Our DFT code, PBEsol+U DFPT permittivity and Born charges with their ground state (24 atoms, 72 k-points, further k-points of its own for the field's response, spin-polarised): 3.3 min on 16 vCPUs (AMD EPYC).", "phonopy, phonon spectrum and thermal properties from given force constants (12 atoms): 4 s on 4 vCPUs (AMD EPYC).", "phonopy, phonon density of states from given force constants (12 atoms): 2 s on 4 vCPUs (AMD EPYC).", "phonopy, phonon dispersion from given force constants (12 atoms): 2 s on 4 vCPUs (AMD EPYC).", "Together these used 71 vCPU-hours."]}}